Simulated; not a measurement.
{"formula": "Cu6AuZn", "space_group": "P-6m2", "property": "relaxed structure and formation energy", "method": {"name": "r²SCAN", "program": "dft", "known_error": "On alloys and other crystals with few anions or none in our tests, it missed measured formation enthalpies by 0.05 eV per atom and volumes by 1.5% on average. Its competing phases and elements may have used any of our builds. Put on one zero, their energies agreed within 0.13 meV per atom in nine of ten, but about one magnetic run in fifty ended in another state."}, "notes": ["A learned potential took the relaxation's first steps, and DFT finished it. No distortion of lower symmetry was looked for, except any that an order of spins or orbitals brings, so the crystal may be unstable against one.", "The values with spin–orbit coupling rest on a further run, with no atom moved. All the others leave it out.", "The hull is built from a list of measured and predicted phases of these elements, in the same method. Most of those were relaxed by a learned potential and then loosely by DFT, which in a few left the potential's cell as it was.", "In our tests the cohesive energies of 22 transition metals missed by 0.4 eV per atom on average, and a compound carries its elements' errors in proportion.", "The states at the Fermi level are averaged over about 0.1 eV.", "A label such as Cu1 counts that element's sites, in the structure's order.", "The formation energy is relative to fcc Cu, fcc Au and hcp Zn.", "Our list of phases has no other structure of this formula, so none was compared."], "values": {"formation_energy_eV_per_atom": -0.04, "energy_above_hull_meV_per_atom": 21, "cohesive_energy_eV_per_atom": 3.57, "band_gap_eV": 0.0, "states_at_fermi_level_per_eV_per_atom": 0.29, "unenhanced_sommerfeld_coefficient_mJ_per_K2_per_mol_of_atoms": 0.69, "density_g_per_cm3": 10.66, "volume_Å3_per_atom": 12.53, "magnetic_order": "none", "formation_energy_with_spin_orbit_eV_per_atom": -0.048, "band_gap_with_spin_orbit_eV": 0.0, "states_at_fermi_level_with_spin_orbit_per_eV_per_atom": 0.29, "dimensions_of_bonding": 3, "is_polar": false, "nearest_neighbours_Å": {"Cu–Cu": 2.51, "Cu–Au": 2.61, "Cu–Zn": 2.61}, "neighbours": {"Cu1": "8 Cu (6 at 2.59 and 2 at 2.62 Å), 2 Au at 2.61 Å and 2 Zn at 2.61 Å [anticuboctahedron]", "Cu2": "8 Cu (2 at 2.51, 4 at 2.59 and 2 at 2.71 Å), 2 Zn at 2.61 Å and 2 Au at 2.64 Å [anticuboctahedron]", "Au": "12 Cu (6 at 2.61 and 6 at 2.64 Å) [anticuboctahedron]", "Zn": "12 Cu at 2.61 Å [anticuboctahedron]"}, "shortest_distances_of_other_pairs_Å": {"Au–Zn": 3.69}, "lowest_mixture_of_other_formulas": [{"formula": "Cu2AuZn", "space_group": "P4/mmm", "share_of_atoms": 0.5, "formation_energy_eV_per_atom": -0.124, "structure_is_from": "Alexandria"}, {"formula": "Cu", "share_of_atoms": 0.5}], "energy_above_that_mixture_meV_per_atom": 21}, "structure": {"cell": {"a": 5.216, "c": 4.253}, "sites": [["Cu", "3j", 0.501, 0.499, 0], ["Cu", "3k", 0.8271, 0.1729, 0.5], ["Au", "1a", 0, 0, 0], ["Zn", "1d", "1/3", "2/3", 0.5]], "relaxed_in": "r²SCAN", "before_relaxation": {"source": "a calculated one from the Alexandria database", "space_group": "P-6m2", "cell": {"a": 5.305, "c": 4.29}, "sites": [["Cu", "3j", 0.5013, 0.4987, 0], ["Cu", "3k", 0.8267, 0.1733, 0.5], ["Au", "1a", 0, 0, 0], ["Zn", "1d", "1/3", "2/3", 0.5]]}}, "notes_on_the_results": {"notes": ["No lower state came from starting with parallel spins."]}, "run_times": {"relaxation_and_ground_state": ["The learned potential PET-MAD, first guess at the structure, which DFT may not use (8 atoms): 18 s on 4 vCPUs (AMD EPYC).", "r²SCAN single point, 5 runs (8 atoms): from 7 s (441 k-points, light settings) to 20 s (1,200 k-points) on 4 vCPUs (AMD EPYC), summing to 74 s.", "r²SCAN relaxation (8 atoms, 441 k-points, 5 steps): 21 s on 4 vCPUs (AMD EPYC).", "r²SCAN relaxation (8 atoms, 1,200 k-points, 4 steps): 14 s on 16 vCPUs (AMD EPYC).", "r²SCAN single point with band energies (8 atoms, 576 k-points, bands at 209 k-points): 33 s on 4 vCPUs (AMD EPYC).", "r²SCAN single point with density of states (8 atoms, 252 k-points, 2,016-point k-mesh for the density of states): 22 s on 4 vCPUs (AMD EPYC).", "r²SCAN+SOC single point with density of states (8 atoms, 252 k-points, 2,016-point k-mesh for the density of states): 25 s on 16 vCPUs (AMD EPYC).", "Together these used 22 vCPU-minutes."]}}